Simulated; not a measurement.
{"formula": "SrFe2As2", "space_group": "I4/mmm", "property": "surface energy and work function", "of": {"face": "(0 0 1)", "termination": "half a plane of Sr, with As at 1.76 Å beneath it as cut"}, "method": {"name": "r²SCAN on a slab", "program": "dft", "known_error": "In our r²SCAN tests on four faces of Fe and Ni, work functions were 0.25 to 1.0 eV too low, and Fe's mean surface energy matched measurement; other magnets' are untested."}, "notes": ["The slab was started in the crystal's magnetic order, and no other was tried at the face.", "The surface stress is rough: in our test on one face of a metal, it went from 0.8 to 1.9 N/m with the mesh and the thickness.", "The moments are sizes, for each element's outermost atoms, however deep those lie. Each is within a sphere whose radius is about 0.4 of its atom's shortest bond, so a change in that bond at the face changes the value by that alone.", "The cut leaves half of one plane on each side, and a face that ends in a whole plane can have very different values.", "The cut breaks 25.4 Sr–As (3.27 to 3.36 Å) bonds per nm², for the two new faces together.", "The slab is bare and stoichiometric. A learned potential (PET-OMat) chose its cut and starting positions, from which r²SCAN relaxed it. A reconstruction may have been missed, and no other thickness was tried.", "The remaining notes are on the crystal's structure and ground state.", "In square sheets of Fe in tetrahedra, r²SCAN gives moments that are too large, and often a gap. Real crystals with such sheets are mostly metals, with smaller moments or, as in FeSe and LiFeAs, no magnetic order.", "r²SCAN can give a metal moments that are too large, or that the real one lacks, and can choose the wrong order."], "caution": "The crystal's structure or ground state is in some doubt; see the notes after the results.", "structure": {"cell": {"a": 3.973, "c": 12.663}, "sites": [["Sr", "2a", 0, 0, 0], ["Fe", "4d", 0, 0.5, 0.25], ["As", "4e", 0, 0, 0.3611]], "relaxed_in": "r²SCAN", "starting_structure": "a measured one from the Crystallography Open Database", "slab": {"atoms": 20, "thickness_A": 12.7, "surface_cell": {"a": 5.73, "b": 5.5, "gamma": 90.0}}}, "values": {"surface_energy_J_per_m2": 0.7, "work_function_eV": 1.23, "tensile_surface_stress_averaged_over_directions_N_per_m": -0.1, "outer_atoms_move_out_from_slab_middle_A": {"Sr": -0.54}, "moment_within_spheres_of_topmost_atoms_μB": {"Fe": 2.89}, "their_moment_within_spheres_in_the_crystal_μB": {"Fe": 2.86}}, "ground_state": {"method": "r²SCAN", "program": "dft", "energy_above_hull_meV_per_atom": 0, "magnetic_order": "antiferromagnetic"}, "notes_on_the_results": {"notes": ["The slab has a gap of 0.16 eV, at whose middle the Fermi level is taken.", "The remaining notes are on the crystal's structure and ground state.", "In its magnetic order, a distortion strains the crystal by up to 2.1%, which is averaged out in the structure that is given."]}, "run_times": {"this_property": ["The learned potential PET-OMat, first guess at the structure, which DFT may not use (10 atoms): 15 s on 4 vCPUs (Intel Xeon).", "The learned potential PET-OMat, screening and relaxations of candidate slabs, 3 runs (at most 96 atoms): from 72 s (1 face) to 4.1 min (12 faces) on 16 vCPUs, summing to 6.8 min.", "r²SCAN relaxation in a fixed cell, 4 runs (spin-polarised, cell with vacuum): from 40 s (20 atoms, 49 k-points, 5 steps) to 4.1 min (30 atoms, 30 k-points, 7 steps) on 16 vCPUs, summing to 7.6 min.", "r²SCAN single point, 7 runs (spin-polarised): from 28 s (10 atoms, 1,100 k-points) to 2.0 min (30 atoms, 56 k-points, cell with vacuum) on 16 vCPUs (AMD EPYC), summing to 7.0 min.", "r²SCAN single point with band energies (20 atoms, 100 k-points, bands at 28 k-points, spin-polarised, cell with vacuum): 95 s on 16 vCPUs (AMD EPYC).", "Together these used 6.1 vCPU-hours.", "These runs were for 4 cuts of its faces together."]}}